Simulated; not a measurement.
{"formula": "In2Se2S", "space_group": "I4_1md", "property": "point defect", "of": {"defect": "Sn on In's site"}, "method": {"name": "HSE06 supercell at one k-point, with the atoms held where r²SCAN+rVV10 left them after a search in PBEsol, and corrected for its size", "program": "VASP 6.6.1, with our DFT code for the band gap and the permittivities, and pydefect 0.10.1 for the correction", "known_error": "Twenty donors' levels were 0.13 eV from measured ones on average, but the eight deeper than 0.1 eV were 0.3 off and the worst 1.2."}, "notes": ["Charges from +1 to −1 were calculated, in a supercell of 50 atoms whose images lie 12.0 Å apart. There, at one mean-value k-point, away from Γ, VASP relaxed twelve defect structures with PBEsol, and then, with r²SCAN+rVV10, the best at each charge that the defect held. A relaxation stops, often at its first step in the second functional, once it is predicted to gain under 4 meV more in the first or 8 meV in the second, and that gain is counted. One that runs out of steps may have up to 50 meV left. The size correction (after Kumagai and Oba) uses a static permittivity of 7.1 to 8.3 by axis.", "Only the nearest neighbours are listed, so longer bonds may be left out.", "The remaining notes are on the crystal's structure and ground state.", "The gap in r²SCAN+rVV10 is typically 20 to 30% too narrow, by our tests."], "caution": "Some of these results are doubtful; see the notes after them.", "structure": {"cell": {"a": 7.421, "c": 11.952}, "sites": [["In", "8b", 0, 0.2388, 0], ["Se", "8b", 0, 0.24, 0.2171], ["S", "4a", 0, 0, 0.6297]], "relaxed_in": "r²SCAN+rVV10", "starting_structure": "a calculated one from the Alexandria database"}, "values": {"host_band_gap_eV": 2.35, "stable_charges": null, "transition_levels": [{"charges": "+1/-1", "above_valence_band_eV": null, "below_conduction_band_eV": null}]}, "ground_state": {"method": "r²SCAN+rVV10", "program": "our DFT code", "energy_above_hull_meV_per_atom": 86, "magnetic_order": "none"}, "notes_on_the_results": {"notes": ["VASP then ran HSE06 on four of the defect's structures and on the perfect cell, with the atoms held. Those are the states that were stable in r²SCAN or might become so, and the hybrid hasn't tested any other charge. The valence-band top is the perfect cell's highest level, moved by r²SCAN's step from its k-point to the true top, and the gap of 2.4 eV is HSE06's by our DFT code.", "As the Fermi level rises through the gap, the defect's charge seems to go from +1 to −1. (+1/−1) isn't settled: at a charge of 0, the study in r²SCAN, with self-interaction taken out, traps its electron, and the hybrid binds it less than that study does, and by under 0.6 eV if at all, on a structure from that study. Whatever that state's energy, the charges +1 and −1 cross 1.54 eV above the valence-band top and 0.81 eV below the conduction-band bottom, so the donor level is at least that deep. The charge of −1 may not be stable at all, since the state at a charge of 0 may lie lower.", "Counting from the valence-band top, the study from r²SCAN+rVV10's energies, in the same gap, has (+1/0) at 1.35 eV; (0/−1) at 1.44 eV. That study's energy at a charge of 0 isn't plain r²SCAN's, whose self-interaction tends to spread a carrier. The trapped electron's energy is taken from its orbital, as calculated in the same structure without that carrier. Not all of that study's levels are settled.", "At a charge of +1, it has 1 S at 2.36 Å and 3 Se at 2.54 to 2.59 Å, where In had 1 S at 2.41 Å and 3 Se at 2.60 to 2.65 Å. At a charge of −1, it has 3 Se at 2.74 Å, where In had 1 S at 2.41 Å and 3 Se at 2.60 to 2.65 Å (of which 1 S is now 3.78 Å away), and lies 0.3 Å off the site, and one S atom has moved 1.6 Å away from the defect's site.", "With self-interaction taken out, the study in r²SCAN traps an electron 1.00 eV from the conduction-band bottom, at a charge of 0. Methods can differ by half an eV or more on such a carrier, even on one structure.", "These further numbers aren't settled. A state at a charge of 0 isn't counted, since a carrier is bound less than in r²SCAN with its self-interaction taken out. If it is counted, then by HSE06's own states, at +1, 0 and −1, the metastable (+1/0) lies 0.58 eV below the conduction-band bottom."]}, "run_times": {"this_property": ["Our DFT code, r²SCAN single point, 2 runs (10 atoms): 5 s (3×3×3 k-mesh) and 13 s (5×5×5 k-mesh) on 4 vCPUs (Intel Xeon).", "Our DFT code, r²SCAN single point with band energies, 4 runs (10 atoms): from 9 s (3×3×3 k-mesh, bands at 8 k-points) to 32 s (3×3×3 k-mesh, bands at 42 k-points) on 4 vCPUs (Intel Xeon), summing to 72 s.", "Our DFT code, HSE06 single point with band energies (10 atoms, 3×3×3 k-mesh, bands at 2 k-points): 61 s on 16 vCPUs (AMD EPYC).", "Our DFT code, r²SCAN DFPT Γ-point phonons, permittivity and Born charges with their ground state (10 atoms, 75 k-points, further k-points of its own for the field's response): 85 s on 4 vCPUs (AMD EPYC 9R45).", "pydefect, finite-size charge corrections, 19 runs: 2 to 3 s each on 4 vCPUs, summing to 49 s.", "Its runs, timed or not, include those on the perfect crystal, and the semilocal search for the defect's structures."]}}